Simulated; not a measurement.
{"property": "adsorption energy", "adsorbate": "TaF5", "adsorbate_name": "tantalum pentafluoride", "adsorbate_formula": "F5Ta", "surface": "a free monolayer of MoS₂", "series": ["Adsorption of compounds of Ta on a free monolayer of MoS₂, changing the ligands"], "definition": "The energy of the slab with one adsorbate, less those of the relaxed clean slab and the free adsorbate, so that a negative one means binding. It has no zero-point, thermal or spin–orbit term.", "method": "Plane-wave PAW DFT, with a dipole correction and Gaussian smearing of 0.01 eV, extrapolated to none. r²SCAN+rVV10 relaxed the slabs at a cutoff of 570 eV with a shifted 2×2 mesh. rev-vdW-DF2, RPBE-D3, HSE06-D3 and ωB97M-V are self-consistent single points on those structures, at 510 eV (570 for ωB97M-V). D3 is the dftd3 library's, with zero damping for RPBE and Becke–Johnson damping for HSE06. The free adsorbate is in a box, at Γ. The DFT code's cutoffs are the middle of a smooth edge, and its single points have its search for lower electronic states. The slab's runs have no spin, and that with the adsorbate was tested for a magnetic state.", "slab": "The sheet has the bulk crystal's lattice, and one atom is held so that it can't drift. Its cell has 32 S and 16 Mo, and one adsorbate on one side, which is 0.72 per nm².", "search": "The learned potential PET-MAD with D3 and another learned potential proposed poses from 208 starts and 48 further moves. DFT took a few steps in 10 trials, and went on to relax 2. The search was for the whole molecule, and didn't look for its reactions, whose products may lie much lower. Starts were put in contact, so a barrier may lie between the gas and a structure here.", "known_errors": "Against 9 measured energies of hydrocarbons, N₂ and CO on graphite or graphene, r²SCAN+rVV10 passed our check. It missed them by 0.01 eV on average (3% of their mean), and changes between like cases by 0.02 eV (7%). The other methods' errors in the energies were 6% in rev-vdW-DF2 and 6% in RPBE-D3. None of those adsorbates had F or Ta, so this case counts as unchecked. In 76 adsorptions of molecules on silicon and, less often, its oxide and nitride, mostly weak ones, the mean differences from our values corrected to CCSD(T) were 8% (0.05 eV) for r²SCAN+rVV10, 10% for rev-vdW-DF2, 12% for ωB97M-V, 15% for RPBE-D3 and 17% for HSE06-D3. In 70 random cases, two searches that were at least as thorough as this one differed by over 0.05 eV in five (by up to 1.2 eV, or about 50%), and in a sixth only one of them found a minimum with the molecule whole. So a lower structure is missed in a few per cent or more. In 25 cases, 1.3 to 2 times the area moved the energy by 0.02 eV on average (1%), and 0.19 at most. In 27 cases on nine crystalline faces, a slab half as thick again moved it by 0.01 eV on average (1%) and 0.08 at most, but on rutile TiO₂(110) the thickness moved it by up to 0.3 eV (12%).", "notes": ["The energies count from a single molecule, but its vapour can be largely dimers or larger clusters, from which it would bind less strongly."], "adsorption_energy_eV": {"r²SCAN+rVV10": -0.53, "rev-vdW-DF2": -0.4, "RPBE-D3": -0.4, "HSE06-D3": -0.68, "ωB97M-V": -0.56}, "agreement": "The 5 functionals agree on the sign. They span 0.28 eV, or 53% of r²SCAN+rVV10's value.", "log10_of_the_desorption_rate_per_s": {"about": "Only an estimate, which takes the binding energy for the barrier. Its prefactor of 1e16 per second is assumed, and could be off by two or three powers of ten. Each 0.1 eV of error in the energy is about another, and r²SCAN+rVV10 mostly binds too strongly, so the true rate is probably higher, and may lie outside the range. A reaction may come first.", "150 °C": {"r²SCAN+rVV10": 10, "range_over_the_functionals": [8, 11]}, "300 °C": {"r²SCAN+rVV10": 11, "range_over_the_functionals": [10, 12]}}, "in_r²SCAN+rVV10": {"geometry": {"about": "A bond here is a distance within 0.4 Å of the sum of two covalent radii, or 0.3 Å with H.", "binding": "Its Ta is bonded to 1 S of the surface.", "bonds_to_the_surface": {"adsorbate Ta (which had bonds to 5 F) to surface S (which had bonds to 3 Mo)": {"ang": [2.96], "bond_index_ICOBI": [0.22]}}, "height_of_its_lowest_F_over_the_outermost_S_ang": 2.58, "its_most_changed_bonds_free_and_adsorbed_ang": {"Ta–F": [[1.842, 1.874], [1.842, 1.873], [1.842, 1.833], [1.877, 1.875]]}, "largest_move_in_the_slab_but_for_H_ang": {"S": 0.06}, "shortest_distance_to_its_periodic_images_ang": 8.99}, "parts_of_the_energy_eV": {"straining_the_slab": 0.02, "straining_the_adsorbate": 0.23, "joining_the_two_in_those_shapes": -0.78}, "rVV10's_term_within_the_whole_eV": -0.32, "bader_charges_e": {"net_on_the_adsorbate's_atoms": -0.1, "at_its_closest_bonds_before_and_after": {"adsorbate Ta (which had bonds to 5 F)": [3.2, 3.19], "surface S (which had bonds to 3 Mo)": [-0.66, -0.77]}}, "dipole_of_the_free_adsorbate_debye": 0.01, "shift_of_the_vacuum_level_on_adsorption_eV": 0.24, "vibrations": {"about": "Harmonic and unscaled. The slab is fixed but for atoms bonded to the adsorbate (unless 6.5 or more times as heavy as their partner), so some modes are partly the slab's. The zero-point change is with all of it fixed. The adsorbed list has only modes with over 12% of their kinetic energy on the adsorbate, so it may lack the S–Ta stretching against the surface, in which mostly the slab's lighter atom moves. Modes against the surface are rough, and those under 100 cm⁻¹ aren't listed.", "free_per_cm": [738, 713, 711, 660, 649, 280, 279, 237, 204, 203, 104, 102], "adsorbed_per_cm": [725, 703, 648, 648, 631, 299, 224, 217, 207, 197, 188], "change_of_zero_point_energy_on_adsorption_eV": 0.01}, "structure": {"about": "In Å, from the slab's nearest atom, with z along the outward normal.", "cell_ang": [[12.693, 0.0, 0.0], [-6.346, 10.992, 0.0], [0.0, 0.0, 24.0]], "adsorbate": ["Ta -0.01 0.00 2.96", "F 1.58 0.91 2.58", "F -0.93 1.60 2.64", "F -1.59 -0.92 2.56", "F 0.92 -1.61 2.64", "F -0.02 -0.01 4.79"], "nearest_atoms_of_the_slab": ["S 0.00 0.00 0.00", "S -1.60 2.77 -0.03", "S 1.60 -2.77 -0.03", "S -3.19 0.00 -0.02", "S -1.59 -2.77 -0.02", "S 3.19 -0.01 -0.02", "S 1.58 2.76 -0.02", "Mo 1.59 0.92 -1.56", "Mo 0.00 -1.85 -1.56", "Mo -1.60 0.92 -1.56"]}}, "orbital_levels_from_the_vacuum_eV": {"about": "A thin slab's edges differ from a thick crystal's, and may be those of either face. An empty level within 1.2 eV of the vacuum is left out.", "r²SCAN+rVV10": {"clean_slab_over_the_whole_zone": {"highest_filled": -6.16, "lowest_empty": -4.4}, "free_adsorbate": {"highest_filled": -10.66, "lowest_empty": -3.19}, "clean_slab_on_the_mesh": {"highest_filled": -6.19, "lowest_empty": -4.34}, "with_the_adsorbate_on_the_mesh": {"highest_filled": -6.42, "lowest_empty": -4.58, "shares_of_those_on_the_adsorbate": [0.01, 0.0]}}, "HSE06": {"clean_slab_over_the_whole_zone": {"highest_filled": -6.38, "lowest_empty": -4.23}, "free_adsorbate": {"highest_filled": -11.84, "lowest_empty": -2.84}, "clean_slab_on_the_mesh": {"highest_filled": -6.44, "lowest_empty": -4.16}, "with_the_adsorbate_on_the_mesh": {"highest_filled": -6.71, "lowest_empty": -4.43, "shares_of_those_on_the_adsorbate": [0.0, 0.0]}}}, "runs_below": "They are those on the slab with its adsorbate, and any that ran out of memory. The references' had like inputs, and are left out with their warnings. The first steps were stopped after six on purpose, which the DFT code can call a failure.", "run_times": ["relaxations with a learned potential, and not DFT (54 atoms): 6 s on one shared H100.", "search for poses with the learned potential PET-MAD-S 1.6.0 and D3 (54 atoms): 456 s on 16 vCPUs (AMD EPYC).", "r²SCAN+rVV10 first steps from several poses in the DFT code, 3 runs (54 atoms): 216 to 886 s each on 8 vCPUs (AMD EPYC, Intel Xeon).", "r²SCAN+rVV10 relaxation (54 atoms): 156 s on 8 vCPUs (Intel Xeon).", "r²SCAN+rVV10 forces at displaced structures, for vibrations, in the DFT code (54 atoms): 1,707 s on 8 vCPUs (AMD EPYC).", "r²SCAN+rVV10 single point, 2 runs (54 atoms): 530 to 550 s each on 8 vCPUs (AMD EPYC).", "rev-vdW-DF2 and RPBE single points (54 atoms): 55 s on 8 vCPUs (AMD EPYC).", "HSE06 single point (54 atoms): 605 s on 8 vCPUs (AMD EPYC).", "run in the DFT code that needed more memory: 1,737 s on 8 vCPUs (AMD EPYC).", "ωB97M-V single point (54 atoms): 3,516 s on 16 vCPUs (Intel Xeon)."]}